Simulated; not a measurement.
{"formula": "TaFe4Pd", "space_group": "F-43m", "property": "plasma frequency and Fermi velocity", "method": {"name": "r²SCAN", "program": "The DFT code and BoltzTraP2 26.3.1", "known_error": "In our tests on 28 metals, its plasma frequencies missed the measured ones by 13% in the median and were mostly too high, most of all in the magnets Fe and FeSn, at 1.7 and 2.6 times the measured."}, "notes": ["BoltzTraP2 interpolated the bands from 104 irreducible k-points. The sums over the Fermi surface are at 300 K, without spin–orbit coupling. The plasma frequency is Drude's, unscreened. All electrons are taken to have one mean free path λ, which isn't calculated. Correlations that make electrons heavier are left out.", "These are the figures of the magnetic order that is given, and can change much with that order.", "The remaining notes are on the crystal's structure and ground state.", "r²SCAN puts the magnetic metals Cr, Fe and Co too low in energy beside many of their compounds, so one that has been made can seem unstable, most of all where that element is among its competing phases.", "The magnetic orders were compared without spin–orbit coupling, which is strong on Ta, and can change which is lowest.", "r²SCAN can give a metal moments that are too large, or that the real one lacks, and can choose the wrong order."], "values": {"plasma_frequency_eV": 3.05, "rms_fermi_velocity_1e5_m_per_s": 4.0, "resistivity_times_mean_free_path_1e-16_ohm_m2": 23.9, "spin_polarisation_of_current_percent": 58}, "structure": {"cell": {"a": 6.8}, "sites": [["Ta", "4a", 0, 0, 0], ["Fe", "16e", 0.626, 0.626, 0.626], ["Pd", "4c", 0.25, 0.25, 0.25]], "relaxed_in": "r²SCAN", "starting_structure": "a calculated one from the Alexandria database"}, "ground_state": {"method": "r²SCAN", "program": "dft", "energy_above_hull_meV_per_atom": 57, "magnetic_order": "ferrimagnetic"}, "notes_on_the_results": {"notes": ["The mean plasma frequency is 2.71 eV for the majority spin and 1.39 eV for the minority spin, which add in squares. In these sums the two spins have 0.20 and 0.09 states per eV and atom, with root-mean-square velocities of 4.30 and 3.26 × 10⁵ m/s. With one relaxation time, the current's spin polarisation is 58%, in favour of the majority spin."]}, "run_times": {"this_property": ["r²SCAN single point with band energies, 2 runs (6 atoms, 10×10×10 k-mesh, spin-polarised): 16 s (bands at 45 k-points) and 23 s (bands at 104 k-points) on 4 vCPUs (AMD EPYC).", "r²SCAN single point with band energies (6 atoms, 10×10×10 k-mesh, bands at 320 k-points, spin-polarised): 23 s on 16 vCPUs (AMD EPYC).", "BoltzTraP2, band interpolation and Boltzmann transport, 2 runs (6 atoms): 8 s (13 bands, 104 irreducible k-points) and 11 s (12 bands, 45 irreducible k-points) on 4 vCPUs (Intel Xeon).", "Together these used 10 vCPU-minutes."]}}